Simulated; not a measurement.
{"material": "amorphous C₆₂Si₃₈ at 2.567 g/cm³", "family": "covalent amorphous films", "design": {"base": "C", "second": "Si", "second_percent": 38, "third": null, "third_percent": 0, "fourth": null, "fourth_percent": 0, "packing": 95}, "nominal_atomic_percent": {"C": 62.0, "Si": 38.0}, "method": "One cell of this glass, which learned potentials quenched from the melt and DFT then relaxed. One cell's values scatter about the glass's. Springs hindered gas molecules from forming while it was hot, and where there is Si they also hinder any O from bonding to C or H. The density is an input. So fast a quench leaves far more dangling bonds than a real film has, and the composition may really crystallise or unmix. VASP then calculated the cells in r²SCAN+rVV10 at one k-point, without spin. A cell counts as relaxed if no force is over 0.15 eV/Å. A learned potential proposes how the ions follow a strain or a field, and directions in which it slides are pinned. That can leave one cell's modulus a fifth too high. The moduli are Voigt's averages, an upper bound. Neighbours are counted within 0.4 Å of the sum of their covalent radii but not across four-membered rings, and their means are over the atoms other than hydrogen. The mean bond length averages each kind of bond's median, and leaves out bonds to hydrogen. The formation energy is from the elements' crystals and molecules, whose runs had their own cutoff and k-meshes, with no correction. The electrons' responses are plain r²SCAN's. The spectrum is of independent electrons on a finer mesh, with the empty bands raised by HSE06's shift. The index is at 633 nm, from ε∞ in a finite field, with that spectrum's dispersion. A defect's absorption can pull a cell's index below √ε∞.", "check_against_measurements": {"summary": "Against measurements on deposited films, at their measured densities, this method's mean error, and its root-mean-square error in a change, were: Young's modulus 15% high and 31% (9 cases, and 4 with no value); index 31% high and 76% (10 cases, and 7 with no value); dielectric constant κ 4% low and 23% (13 cases, and 1 with no value). Over amorphous materials of all sorts, they were 1% high and 2% for 50 bond lengths, and 1% high and 13% for 53 coordination numbers. The index did no better than predicting no change. No formation energy or thermal conductivity was compared.", "properties": {"Young's modulus": {"bar": "missed, with an error in a change of 31%, against a bar of 22% and 143% for predicting no change", "least_change_taken_as_resolved": "37%"}, "dielectric constant κ": {"bar": "missed, with an error in a change of 23%, against a bar of 15% and 40% for predicting no change", "least_change_taken_as_resolved": "27%"}, "mean bond length": {"bar": "missed, with an error in a change of 2.7% among films, against a bar of 2% and 22% for predicting no change", "least_change_taken_as_resolved": "4%"}, "mean coordination number": {"bar": "missed, with an error in a change of 13% (15% among films), against a bar of 10% and 69% for predicting no change", "least_change_taken_as_resolved": "17%"}}, "failed": {"refractive index": "an error in a change of 76%, against a bar of 3.5% and 18% for predicting no change"}}, "atoms_in_the_cell": {"C": 62, "Si": 38}, "density_g_per_cm3": 2.567, "youngs_modulus_gpa": 241.924, "mean_coordination": 3.66, "mean_bond_length_angstrom": 1.824, "formation_energy_ev_per_atom": 0.401, "pressure_gpa": -3.867, "bulk_modulus_gpa": 145.159, "shear_modulus_gpa": 98.968, "hse06_gap_between_levels_at_gamma_ev": 0.678, "failures": ["It gave no response to a field. Its ε∞ was very uneven or far too large, as a level in the gap can make it, and is left out."], "structure_from_the_learned_potential": {"cubic_cell_side_angstrom": 10.544, "positions_angstrom": {"C": [[4.36, 2.74, 3.705], [6.548, 10.046, 1.734], [5.977, 0.712, 1.5], [0.408, 2.464, 2.263], [5.532, 6.727, 4.221], [2.848, 8.008, 2.63], [4.675, 1.978, 4.953], [3.31, 9.974, 0.424], [5.431, 4.182, 8.701], [4.898, 4.345, 1.773], [5.464, 3.573, 2.986], [1.449, 8.117, 7.335], [9.741, 7.555, 10.263], [5.019, 2.874, 8.661], [5.221, 3.522, 0.442], [4.941, 10.506, 6.333], [5.258, 4.716, 10.013], [9.478, 10.388, 2.242], [1.71, 4.768, 7.846], [2.85, 7.178, 10.509], [4.431, 2.472, 10.07], [5.041, 2.127, 7.41], [3.081, 2.925, 3.275], [4.703, 9.04, 6.344], [3.879, 10.109, 4.325], [1.132, 1.144, 6.16], [2.101, 10.489, 1.341], [4.511, 0.575, 5.101], [8.244, 2.574, 1.053], [5.215, 0.732, 7.444], [8.261, 0.088, 5.829], [6.871, 6.458, 7.067], [8.73, 9.308, 2.653], [2.33, 4.475, 9.017], [1.0, 1.715, 7.302], [5.001, 2.771, 6.094], [10.035, 6.68, 4.13], [1.535, 5.359, 2.341], [1.302, 9.16, 8.477], [8.699, 2.108, 4.247], [5.242, 4.179, 5.898], [6.135, 8.69, 8.966], [5.599, 7.48, 1.219], [7.879, 0.513, 8.944], [0.609, 3.823, 5.045], [8.975, 8.297, 7.471], [8.259, 7.182, 10.26], [7.249, 9.311, 2.907], [9.047, 3.54, 9.075], [1.192, 0.752, 4.877], [2.257, 6.621, 5.187], [8.452, 1.125, 5.066], [7.858, 5.943, 0.676], [10.522, 0.746, 10.225], [8.718, 4.599, 6.592], [0.025, 7.874, 0.994], [3.821, 8.898, 5.132], [8.02, 5.852, 6.367], [1.301, 9.954, 4.434], [9.283, 3.896, 7.721], [8.063, 6.427, 2.168], [4.06, 6.499, 7.864]], "Si": [[8.838, 4.277, 0.229], [9.506, 7.619, 2.529], [6.462, 2.527, 1.594], [4.506, 8.295, 8.105], [1.37, 2.44, 3.896], [6.149, 0.025, 8.898], [6.568, 7.466, 2.792], [3.919, 8.199, 1.144], [2.363, 6.42, 7.065], [8.96, 5.292, 3.327], [0.045, 4.282, 1.833], [5.816, 4.841, 4.388], [4.748, 0.666, 0.073], [3.659, 7.308, 4.177], [7.643, 9.216, 4.826], [9.226, 3.766, 4.964], [3.582, 5.783, 9.53], [0.406, 0.285, 8.453], [1.045, 5.598, 4.236], [8.835, 1.73, 9.893], [1.265, 1.596, 0.779], [2.627, 3.153, 10.315], [6.137, 7.747, 5.765], [7.544, 7.577, 8.445], [0.23, 9.85, 0.995], [8.996, 7.327, 5.619], [6.715, 8.592, 0.247], [5.417, 5.315, 7.292], [5.957, 5.726, 0.793], [2.504, 9.805, 3.039], [2.978, 4.196, 1.893], [8.838, 10.239, 7.599], [1.685, 7.018, 1.44], [9.25, 1.719, 2.452], [1.771, 8.501, 5.56], [2.793, 8.87, 9.519], [10.387, 8.007, 8.617], [0.566, 3.569, 6.988]]}}, "structure_relaxed_by_dft": {"cubic_cell_side_angstrom": 10.544, "positions_angstrom": {"C": [[4.362, 2.74, 3.687], [6.553, 10.046, 1.727], [5.962, 0.718, 1.512], [0.42, 2.467, 2.257], [5.53, 6.709, 4.208], [2.837, 7.995, 2.628], [4.664, 1.977, 4.95], [3.317, 9.955, 0.409], [5.469, 4.165, 8.716], [4.884, 4.352, 1.778], [5.475, 3.571, 2.984], [1.49, 8.12, 7.287], [9.682, 7.609, 10.282], [5.028, 2.874, 8.658], [5.188, 3.502, 0.449], [4.928, 10.507, 6.337], [5.211, 4.715, 10.025], [9.49, 10.417, 2.272], [1.691, 4.733, 7.808], [2.828, 7.151, 10.508], [4.407, 2.461, 10.064], [5.057, 2.123, 7.4], [3.085, 2.93, 3.251], [4.683, 9.04, 6.349], [3.935, 10.087, 4.297], [1.197, 1.187, 6.179], [2.121, 10.499, 1.357], [4.514, 0.572, 5.101], [8.245, 2.572, 1.06], [5.231, 0.726, 7.449], [8.311, 0.083, 5.813], [6.855, 6.464, 7.084], [8.727, 9.337, 2.652], [2.29, 4.458, 8.997], [1.041, 1.683, 7.344], [4.993, 2.77, 6.092], [10.039, 6.716, 4.12], [1.517, 5.353, 2.332], [1.277, 9.095, 8.484], [8.691, 2.156, 4.267], [5.197, 4.193, 5.9], [6.114, 8.689, 8.956], [5.576, 7.474, 1.232], [7.901, 0.495, 8.932], [0.602, 3.828, 5.021], [8.973, 8.292, 7.456], [8.206, 7.206, 10.297], [7.255, 9.337, 2.931], [9.039, 3.511, 9.073], [1.267, 0.774, 4.894], [2.286, 6.61, 5.178], [8.491, 1.14, 5.072], [7.823, 5.952, 0.692], [10.54, 0.727, 10.246], [8.781, 4.678, 6.621], [0.021, 7.919, 1.003], [3.877, 8.888, 5.099], [8.046, 5.898, 6.398], [1.422, 10.005, 4.475], [9.286, 3.831, 7.704], [8.056, 6.439, 2.167], [4.059, 6.467, 7.873]], "Si": [[8.77, 4.276, 0.215], [9.503, 7.65, 2.524], [6.453, 2.528, 1.599], [4.489, 8.269, 8.108], [1.384, 2.486, 3.88], [6.164, 0.02, 8.893], [6.558, 7.474, 2.793], [3.9, 8.173, 1.135], [2.357, 6.413, 7.063], [8.962, 5.327, 3.313], [0.026, 4.285, 1.821], [5.757, 4.824, 4.373], [4.75, 0.645, 0.05], [3.676, 7.286, 4.149], [7.576, 9.23, 4.846], [9.215, 3.824, 4.96], [3.554, 5.743, 9.539], [0.411, 0.22, 8.49], [1.046, 5.615, 4.228], [8.87, 1.699, 9.907], [1.289, 1.595, 0.784], [2.618, 3.146, 10.287], [6.077, 7.745, 5.77], [7.532, 7.589, 8.445], [0.253, 9.858, 1.033], [8.99, 7.381, 5.596], [6.69, 8.58, 0.241], [5.421, 5.304, 7.313], [5.935, 5.715, 0.798], [2.562, 9.806, 3.01], [2.971, 4.218, 1.86], [8.872, 10.227, 7.59], [1.659, 7.019, 1.442], [9.263, 1.743, 2.465], [1.822, 8.477, 5.57], [2.763, 8.816, 9.529], [10.334, 7.996, 8.664], [0.523, 3.537, 6.959]]}}, "run_times": ["melt and quenches on learned NEPs in LAMMPS, and an anneal on PET-MAD-S 1.6, 6 runs (100 atoms): 4,078 to 6,908 s each on 4 vCPUs (AMD EPYC).", "r²SCAN+rVV10 relaxation in VASP, 6 runs (100 atoms): 266 to 499 s each on 16 vCPUs (AMD EPYC, Intel Xeon).", "r²SCAN response to a field in VASP, 3 runs (100 atoms): 971 to 2,431 s each on 16 vCPUs (AMD EPYC, Intel Xeon).", "r²SCAN+rVV10 force constants in VASP, 3 runs (100 atoms): 642 to 882 s each on 16 vCPUs (AMD EPYC).", "r²SCAN+rVV10 elastic constants in VASP, 6 runs (100 atoms): 564 to 854 s each on 16 vCPUs (AMD EPYC, Intel Xeon).", "HSE06 levels in VASP, 4 runs (100 atoms): 52 to 94 s each on 16 vCPUs (AMD EPYC, Intel Xeon).", "r²SCAN optical spectrum in VASP, 4 runs (100 atoms): 338 to 485 s each on 16 vCPUs (AMD EPYC, Intel Xeon).", "r²SCAN response to a field in VASP, with no result: 65 s on 16 vCPUs (AMD EPYC)."]}